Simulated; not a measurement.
{"series": "A molecule breaks one of a surface atom's bonds (the etchant: HX; the proton's relay: none; the surface: Ge(111), with one X on each top Ge atom; the site: 1; the bond: to *Ge (a back bond); the atom's end groups: X; the atom's bonds to the solid: 3)", "what_changes": "the halogen X", "about": "These values are gathered from the members' own records, and the series may have further members that aren't given here. A pair of members is compared in the methods that have both. The methods disagree on it if two put it in opposite orders, each by more than any stated margin, and it's otherwise too close to tell if one is within that margin. Signs are counted likewise. A percentage is null where the mean size is within the margin. Agreement between methods doesn't show that they're right.", "quantities": [{"quantity": "the barrier from the lowest earlier minimum on the surface to the saddle, in eV", "methods_and_checks": ["Plane-wave PAW DFT on slabs in VASP 6.6.1, with no zero-point terms. A learned potential proposed the structures, r²SCAN+rVV10 converged them, and any other method is a single point on those. Where 17 saddles from the same search were set against experiments, mostly for small molecules on silicon and metals, r²SCAN+rVV10's energy from the gas was off by 0.38 eV on average (70% of their mean size), and too low in 16. Against seven measured activation energies of eliminations from silanes, halodisilanes and germanes in the gas, r²SCAN+rVV10 with zero-point terms was off by 0.18 eV on average (8%), and missed our mark on the changes between like reactions (0.28 eV off, or about 100% of their mean size). On those molecules ωB97M-V (7%) and CCSD(T) (5%) met our marks. The highest step of one atom's removal didn't predict the measured activation energies of eight whole etches of Si and SiO₂, and missed our mark. Three of those, all by halogens or their atoms, had a stage for which no path to a stable product was found, and the other five were off by 0.8 eV on average (about 80%). These checks, and any counts of repeated searches, are from calculations in our DFT code, another code. The quickest 26 of 28 steps that were searched afresh in both codes had the same sort of outcome, though in one a search found only a part of the path. Their r²SCAN+rVV10 barriers and other energies differed by a mean 0.018 eV (under 2%), and by at most 0.05 eV but for two reaction energies (0.13 and 0.28 eV), whose searches probably found different products. The other 2 weren't compared. RPBE has no dispersion term, so can put a state that dispersion binds, as it does a large adsorbed molecule, far too high. The methods' agreement is therefore also counted without it. A value “on a cluster” is a hybrid's on the slab, corrected to the named method on a cluster that is cut from it, and so isn't independent of that hybrid's."], "members": [{"member": "F", "note": "Its own record lists a doubt.", "r²SCAN+rVV10": 1.86, "HSE06-D3(BJ)": 2.05, "rev-vdW-DF2": 1.81, "RPBE": 1.91, "ωB97M-V on a cluster": 2.11}, {"member": "Br", "r²SCAN+rVV10": 3.39, "HSE06-D3(BJ)": 3.37, "rev-vdW-DF2": 3.11, "RPBE": 3.99, "ωB97M-V on a cluster": 3.65}], "agreement": {"margin": 0.03, "all methods but RPBE and ωB97M-V on a cluster": {"on_each_member's_sign": {"agree": 2, "disagree": 0}, "on_each_pair's_order": {"agree": 1, "disagree": 0}}, "all methods": {"on_each_member's_sign": {"agree": 2, "disagree": 0}, "on_each_pair's_order": {"agree": 1, "disagree": 0}}, "HSE06-D3(BJ) against r²SCAN+rVV10": {"on_each_member's_sign": {"agree": 2, "disagree": 0}, "on_each_pair's_order": {"agree": 1, "disagree": 0}, "mean_difference": 0.085, "mean_absolute_difference_as_percent_of_the_mean_size": 4.0, "mean_absolute_difference_in_changes_between_members_as_percent_of_their_mean_size": 13.7}, "rev-vdW-DF2 against r²SCAN+rVV10": {"on_each_member's_sign": {"agree": 2, "disagree": 0}, "on_each_pair's_order": {"agree": 1, "disagree": 0}, "mean_difference": -0.165, "mean_absolute_difference_as_percent_of_the_mean_size": 6.3, "mean_absolute_difference_in_changes_between_members_as_percent_of_their_mean_size": 15.0}, "RPBE against r²SCAN+rVV10": {"on_each_member's_sign": {"agree": 2, "disagree": 0}, "on_each_pair's_order": {"agree": 1, "disagree": 0}, "mean_difference": 0.325, "mean_absolute_difference_as_percent_of_the_mean_size": 12.4, "mean_absolute_difference_in_changes_between_members_as_percent_of_their_mean_size": 35.9}, "ωB97M-V on a cluster against r²SCAN+rVV10": {"on_each_member's_sign": {"agree": 2, "disagree": 0}, "on_each_pair's_order": {"agree": 1, "disagree": 0}, "mean_difference": 0.255, "mean_absolute_difference_as_percent_of_the_mean_size": 9.7, "mean_absolute_difference_in_changes_between_members_as_percent_of_their_mean_size": 0.7}}}, {"quantity": "the largest rise on the whole way from the reactants to the products, any desorption included, in eV", "methods_and_checks": ["Plane-wave PAW DFT on slabs in VASP 6.6.1, with no zero-point terms. A learned potential proposed the structures, r²SCAN+rVV10 converged them, and any other method is a single point on those. Where 17 saddles from the same search were set against experiments, mostly for small molecules on silicon and metals, r²SCAN+rVV10's energy from the gas was off by 0.38 eV on average (70% of their mean size), and too low in 16. Against seven measured activation energies of eliminations from silanes, halodisilanes and germanes in the gas, r²SCAN+rVV10 with zero-point terms was off by 0.18 eV on average (8%), and missed our mark on the changes between like reactions (0.28 eV off, or about 100% of their mean size). On those molecules ωB97M-V (7%) and CCSD(T) (5%) met our marks. The highest step of one atom's removal didn't predict the measured activation energies of eight whole etches of Si and SiO₂, and missed our mark. Three of those, all by halogens or their atoms, had a stage for which no path to a stable product was found, and the other five were off by 0.8 eV on average (about 80%). These checks, and any counts of repeated searches, are from calculations in our DFT code, another code. The quickest 26 of 28 steps that were searched afresh in both codes had the same sort of outcome, though in one a search found only a part of the path. Their r²SCAN+rVV10 barriers and other energies differed by a mean 0.018 eV (under 2%), and by at most 0.05 eV but for two reaction energies (0.13 and 0.28 eV), whose searches probably found different products. The other 2 weren't compared. RPBE has no dispersion term, so can put a state that dispersion binds, as it does a large adsorbed molecule, far too high. The methods' agreement is therefore also counted without it. A value “on a cluster” is a hybrid's on the slab, corrected to the named method on a cluster that is cut from it, and so isn't independent of that hybrid's."], "members": [{"member": "F", "note": "Its own record lists a doubt.", "r²SCAN+rVV10": 1.86, "HSE06-D3(BJ)": 2.05, "rev-vdW-DF2": 1.81, "RPBE": 2.04, "ωB97M-V on a cluster": 2.11}, {"member": "Br", "r²SCAN+rVV10": 3.39, "HSE06-D3(BJ)": 3.37, "rev-vdW-DF2": 3.11, "RPBE": 4.05, "ωB97M-V on a cluster": 3.65}], "agreement": {"margin": 0.03, "all methods but RPBE and ωB97M-V on a cluster": {"on_each_member's_sign": {"agree": 2, "disagree": 0}, "on_each_pair's_order": {"agree": 1, "disagree": 0}}, "all methods": {"on_each_member's_sign": {"agree": 2, "disagree": 0}, "on_each_pair's_order": {"agree": 1, "disagree": 0}}, "HSE06-D3(BJ) against r²SCAN+rVV10": {"on_each_member's_sign": {"agree": 2, "disagree": 0}, "on_each_pair's_order": {"agree": 1, "disagree": 0}, "mean_difference": 0.085, "mean_absolute_difference_as_percent_of_the_mean_size": 4.0, "mean_absolute_difference_in_changes_between_members_as_percent_of_their_mean_size": 13.7}, "rev-vdW-DF2 against r²SCAN+rVV10": {"on_each_member's_sign": {"agree": 2, "disagree": 0}, "on_each_pair's_order": {"agree": 1, "disagree": 0}, "mean_difference": -0.165, "mean_absolute_difference_as_percent_of_the_mean_size": 6.3, "mean_absolute_difference_in_changes_between_members_as_percent_of_their_mean_size": 15.0}, "RPBE against r²SCAN+rVV10": {"on_each_member's_sign": {"agree": 2, "disagree": 0}, "on_each_pair's_order": {"agree": 1, "disagree": 0}, "mean_difference": 0.42, "mean_absolute_difference_as_percent_of_the_mean_size": 16.0, "mean_absolute_difference_in_changes_between_members_as_percent_of_their_mean_size": 31.4}, "ωB97M-V on a cluster against r²SCAN+rVV10": {"on_each_member's_sign": {"agree": 2, "disagree": 0}, "on_each_pair's_order": {"agree": 1, "disagree": 0}, "mean_difference": 0.255, "mean_absolute_difference_as_percent_of_the_mean_size": 9.7, "mean_absolute_difference_in_changes_between_members_as_percent_of_their_mean_size": 0.7}}}, {"quantity": "the saddle's energy from the gas, in eV", "methods_and_checks": ["Plane-wave PAW DFT on slabs in VASP 6.6.1, with no zero-point terms. A learned potential proposed the structures, r²SCAN+rVV10 converged them, and any other method is a single point on those. Where 17 saddles from the same search were set against experiments, mostly for small molecules on silicon and metals, r²SCAN+rVV10's energy from the gas was off by 0.38 eV on average (70% of their mean size), and too low in 16. Against seven measured activation energies of eliminations from silanes, halodisilanes and germanes in the gas, r²SCAN+rVV10 with zero-point terms was off by 0.18 eV on average (8%), and missed our mark on the changes between like reactions (0.28 eV off, or about 100% of their mean size). On those molecules ωB97M-V (7%) and CCSD(T) (5%) met our marks. The highest step of one atom's removal didn't predict the measured activation energies of eight whole etches of Si and SiO₂, and missed our mark. Three of those, all by halogens or their atoms, had a stage for which no path to a stable product was found, and the other five were off by 0.8 eV on average (about 80%). These checks, and any counts of repeated searches, are from calculations in our DFT code, another code. The quickest 26 of 28 steps that were searched afresh in both codes had the same sort of outcome, though in one a search found only a part of the path. Their r²SCAN+rVV10 barriers and other energies differed by a mean 0.018 eV (under 2%), and by at most 0.05 eV but for two reaction energies (0.13 and 0.28 eV), whose searches probably found different products. The other 2 weren't compared. RPBE has no dispersion term, so can put a state that dispersion binds, as it does a large adsorbed molecule, far too high. The methods' agreement is therefore also counted without it. A value “on a cluster” is a hybrid's on the slab, corrected to the named method on a cluster that is cut from it, and so isn't independent of that hybrid's."], "members": [{"member": "F", "note": "Its own record lists a doubt.", "r²SCAN+rVV10": 1.46, "HSE06-D3(BJ)": 1.79, "rev-vdW-DF2": 1.53, "RPBE": 2.04, "ωB97M-V on a cluster": 1.81}, {"member": "Br", "r²SCAN+rVV10": 3.19, "HSE06-D3(BJ)": 3.14, "rev-vdW-DF2": 2.91, "RPBE": 4.05, "ωB97M-V on a cluster": 3.45}], "agreement": {"margin": 0.03, "all methods but RPBE and ωB97M-V on a cluster": {"on_each_member's_sign": {"agree": 2, "disagree": 0}, "on_each_pair's_order": {"agree": 1, "disagree": 0}}, "all methods": {"on_each_member's_sign": {"agree": 2, "disagree": 0}, "on_each_pair's_order": {"agree": 1, "disagree": 0}}, "HSE06-D3(BJ) against r²SCAN+rVV10": {"on_each_member's_sign": {"agree": 2, "disagree": 0}, "on_each_pair's_order": {"agree": 1, "disagree": 0}, "mean_difference": 0.14, "mean_absolute_difference_as_percent_of_the_mean_size": 8.2, "mean_absolute_difference_in_changes_between_members_as_percent_of_their_mean_size": 22.0}, "rev-vdW-DF2 against r²SCAN+rVV10": {"on_each_member's_sign": {"agree": 2, "disagree": 0}, "on_each_pair's_order": {"agree": 1, "disagree": 0}, "mean_difference": -0.105, "mean_absolute_difference_as_percent_of_the_mean_size": 7.5, "mean_absolute_difference_in_changes_between_members_as_percent_of_their_mean_size": 20.2}, "RPBE against r²SCAN+rVV10": {"on_each_member's_sign": {"agree": 2, "disagree": 0}, "on_each_pair's_order": {"agree": 1, "disagree": 0}, "mean_difference": 0.72, "mean_absolute_difference_as_percent_of_the_mean_size": 31.0, "mean_absolute_difference_in_changes_between_members_as_percent_of_their_mean_size": 16.2}, "ωB97M-V on a cluster against r²SCAN+rVV10": {"on_each_member's_sign": {"agree": 2, "disagree": 0}, "on_each_pair's_order": {"agree": 1, "disagree": 0}, "mean_difference": 0.305, "mean_absolute_difference_as_percent_of_the_mean_size": 13.1, "mean_absolute_difference_in_changes_between_members_as_percent_of_their_mean_size": 5.2}}}, {"quantity": "the adsorption energy, in eV", "methods_and_checks": ["Plane-wave PAW DFT on slabs in VASP 6.6.1, with no zero-point terms. A learned potential proposed the structures, r²SCAN+rVV10 converged them, and any other method is a single point on those. Where 17 saddles from the same search were set against experiments, mostly for small molecules on silicon and metals, r²SCAN+rVV10's energy from the gas was off by 0.38 eV on average (70% of their mean size), and too low in 16. Against seven measured activation energies of eliminations from silanes, halodisilanes and germanes in the gas, r²SCAN+rVV10 with zero-point terms was off by 0.18 eV on average (8%), and missed our mark on the changes between like reactions (0.28 eV off, or about 100% of their mean size). On those molecules ωB97M-V (7%) and CCSD(T) (5%) met our marks. The highest step of one atom's removal didn't predict the measured activation energies of eight whole etches of Si and SiO₂, and missed our mark. Three of those, all by halogens or their atoms, had a stage for which no path to a stable product was found, and the other five were off by 0.8 eV on average (about 80%). These checks, and any counts of repeated searches, are from calculations in our DFT code, another code. The quickest 26 of 28 steps that were searched afresh in both codes had the same sort of outcome, though in one a search found only a part of the path. Their r²SCAN+rVV10 barriers and other energies differed by a mean 0.018 eV (under 2%), and by at most 0.05 eV but for two reaction energies (0.13 and 0.28 eV), whose searches probably found different products. The other 2 weren't compared. RPBE has no dispersion term, so can put a state that dispersion binds, as it does a large adsorbed molecule, far too high. The methods' agreement is therefore also counted without it. A value “on a cluster” is a hybrid's on the slab, corrected to the named method on a cluster that is cut from it, and so isn't independent of that hybrid's."], "members": [{"member": "F", "note": "Its own record lists a doubt.", "r²SCAN+rVV10": -0.41, "HSE06-D3(BJ)": -0.25, "rev-vdW-DF2": -0.28, "RPBE": 0.13, "ωB97M-V on a cluster": -0.3}, {"member": "Br", "r²SCAN+rVV10": -0.2, "HSE06-D3(BJ)": -0.22, "rev-vdW-DF2": -0.19, "RPBE": 0.05, "ωB97M-V on a cluster": -0.2}], "agreement": {"margin": 0.03, "all methods but RPBE and ωB97M-V on a cluster": {"on_each_member's_sign": {"agree": 2, "disagree": 0}, "on_each_pair's_order": {"agree": 0, "disagree": 0, "too_close_to_tell": 1}}, "all methods": {"on_each_member's_sign": {"agree": 0, "disagree": 2}, "on_each_pair's_order": {"agree": 0, "disagree": 1}}, "HSE06-D3(BJ) against r²SCAN+rVV10": {"on_each_member's_sign": {"agree": 2, "disagree": 0}, "on_each_pair's_order": {"agree": 0, "disagree": 0, "too_close_to_tell": 1}, "mean_difference": 0.07, "mean_absolute_difference_as_percent_of_the_mean_size": 29.5, "mean_absolute_difference_in_changes_between_members_as_percent_of_their_mean_size": 85.7}, "rev-vdW-DF2 against r²SCAN+rVV10": {"on_each_member's_sign": {"agree": 2, "disagree": 0}, "on_each_pair's_order": {"agree": 1, "disagree": 0}, "mean_difference": 0.07, "mean_absolute_difference_as_percent_of_the_mean_size": 23.0, "mean_absolute_difference_in_changes_between_members_as_percent_of_their_mean_size": 57.1}, "RPBE against r²SCAN+rVV10": {"on_each_member's_sign": {"agree": 0, "disagree": 2}, "on_each_pair's_order": {"agree": 0, "disagree": 1}, "mean_difference": 0.395, "mean_absolute_difference_as_percent_of_the_mean_size": 129.5, "mean_absolute_difference_in_changes_between_members_as_percent_of_their_mean_size": 138.1}, "ωB97M-V on a cluster against r²SCAN+rVV10": {"on_each_member's_sign": {"agree": 2, "disagree": 0}, "on_each_pair's_order": {"agree": 1, "disagree": 0}, "mean_difference": 0.055, "mean_absolute_difference_as_percent_of_the_mean_size": 18.0, "mean_absolute_difference_in_changes_between_members_as_percent_of_their_mean_size": 52.4}}}, {"quantity": "the reaction energy, in eV", "methods_and_checks": ["Plane-wave PAW DFT on slabs in VASP 6.6.1, with no zero-point terms. A learned potential proposed the structures, r²SCAN+rVV10 converged them, and any other method is a single point on those. Where 17 saddles from the same search were set against experiments, mostly for small molecules on silicon and metals, r²SCAN+rVV10's energy from the gas was off by 0.38 eV on average (70% of their mean size), and too low in 16. Against seven measured activation energies of eliminations from silanes, halodisilanes and germanes in the gas, r²SCAN+rVV10 with zero-point terms was off by 0.18 eV on average (8%), and missed our mark on the changes between like reactions (0.28 eV off, or about 100% of their mean size). On those molecules ωB97M-V (7%) and CCSD(T) (5%) met our marks. The highest step of one atom's removal didn't predict the measured activation energies of eight whole etches of Si and SiO₂, and missed our mark. Three of those, all by halogens or their atoms, had a stage for which no path to a stable product was found, and the other five were off by 0.8 eV on average (about 80%). These checks, and any counts of repeated searches, are from calculations in our DFT code, another code. The quickest 26 of 28 steps that were searched afresh in both codes had the same sort of outcome, though in one a search found only a part of the path. Their r²SCAN+rVV10 barriers and other energies differed by a mean 0.018 eV (under 2%), and by at most 0.05 eV but for two reaction energies (0.13 and 0.28 eV), whose searches probably found different products. The other 2 weren't compared. RPBE has no dispersion term, so can put a state that dispersion binds, as it does a large adsorbed molecule, far too high. The methods' agreement is therefore also counted without it. A value “on a cluster” is a hybrid's on the slab, corrected to the named method on a cluster that is cut from it, and so isn't independent of that hybrid's."], "members": [{"member": "F", "note": "Its own record lists a doubt.", "r²SCAN+rVV10": 0.46, "HSE06-D3(BJ)": 0.72, "rev-vdW-DF2": 0.59, "RPBE": 1.01, "ωB97M-V on a cluster": 0.59}, {"member": "Br", "r²SCAN+rVV10": 1.97, "HSE06-D3(BJ)": 1.84, "rev-vdW-DF2": 1.84, "RPBE": 2.9, "ωB97M-V on a cluster": 1.84}], "agreement": {"margin": 0.03, "all methods but RPBE and ωB97M-V on a cluster": {"on_each_member's_sign": {"agree": 2, "disagree": 0}, "on_each_pair's_order": {"agree": 1, "disagree": 0}}, "all methods": {"on_each_member's_sign": {"agree": 2, "disagree": 0}, "on_each_pair's_order": {"agree": 1, "disagree": 0}}, "HSE06-D3(BJ) against r²SCAN+rVV10": {"on_each_member's_sign": {"agree": 2, "disagree": 0}, "on_each_pair's_order": {"agree": 1, "disagree": 0}, "mean_difference": 0.065, "mean_absolute_difference_as_percent_of_the_mean_size": 16.0, "mean_absolute_difference_in_changes_between_members_as_percent_of_their_mean_size": 25.8}, "rev-vdW-DF2 against r²SCAN+rVV10": {"on_each_member's_sign": {"agree": 2, "disagree": 0}, "on_each_pair's_order": {"agree": 1, "disagree": 0}, "mean_difference": 0.0, "mean_absolute_difference_as_percent_of_the_mean_size": 10.7, "mean_absolute_difference_in_changes_between_members_as_percent_of_their_mean_size": 17.2}, "RPBE against r²SCAN+rVV10": {"on_each_member's_sign": {"agree": 2, "disagree": 0}, "on_each_pair's_order": {"agree": 1, "disagree": 0}, "mean_difference": 0.74, "mean_absolute_difference_as_percent_of_the_mean_size": 60.9, "mean_absolute_difference_in_changes_between_members_as_percent_of_their_mean_size": 25.2}, "ωB97M-V on a cluster against r²SCAN+rVV10": {"on_each_member's_sign": {"agree": 2, "disagree": 0}, "on_each_pair's_order": {"agree": 1, "disagree": 0}, "mean_difference": 0.0, "mean_absolute_difference_as_percent_of_the_mean_size": 10.7, "mean_absolute_difference_in_changes_between_members_as_percent_of_their_mean_size": 17.2}}}]}